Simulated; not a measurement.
{"formula": "Cs2PdBr4", "space_group": "P4/mmm", "property": "band gap", "method": {"name": "HSE06, without phonons or spin–orbit coupling, but for the values that name the coupling", "program": "dft", "known_error": "In our tests on nine compounds of Pd, Pt or Ir without moments, none an oxide, fluoride or chloride, HSE06 missed the measured gap by 0.3 eV on average, either way."}, "notes": ["The change that spin–orbit coupling makes to the gap is from HSE06 made self-consistent with it."], "structure": {"cell": {"a": 7.694, "c": 4.813}, "sites": [["Cs", "2e", 0, 0.5, 0.5], ["Pd", "1a", 0, 0, 0], ["Br", "4j", 0.2261, 0.2261, 0]], "relaxed_in": "r²SCAN+rVV10", "starting_structure": "a calculated one, made by putting other elements into a structure from the Materials Project or the Crystallography Open Database and relaxing it with the learned potential PET-OMat"}, "values": {"band_gap_eV": 2.82, "gap_type": "direct", "valence_top_at": "M", "conduction_bottom_at": "M", "least_direct_gap_eV": 2.82, "band_gap_with_spin_orbit_eV": 2.68, "least_direct_gap_with_spin_orbit_eV": 2.68}, "ground_state": {"method": "r²SCAN+rVV10", "program": "dft", "energy_above_hull_meV_per_atom": 21, "band_gap_eV": 1.64, "magnetic_order": "none"}, "run_times": {"this_property": ["HSE06 single point with band energies (7 atoms, 45 k-points, bands at 5 k-points): 15 s on 16 vCPUs (Intel Xeon).", "r²SCAN+SOC single point with band energies (7 atoms, 24 k-points, with a search for the band edges over many further k-points): 8 s on 16 vCPUs (Intel Xeon).", "HSE06+SOC single point with band energies (7 atoms, 45 k-points, bands at 1 k-point): 75 s on 16 vCPUs (Intel Xeon).", "r²SCAN single point, 2 runs (7 atoms): 7 s (45 k-points) and 11 s (128 k-points) on 4 vCPUs (Intel Xeon).", "r²SCAN single point with band energies, 2 runs (7 atoms, 45 k-points): 11 s (bands at 8 k-points) and 15 s (bands at 43 k-points) on 4 vCPUs (Intel Xeon).", "Together these used 29 vCPU-minutes."]}}